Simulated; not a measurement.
{"formula": "HfGeS4", "space_group": "Cmc2_1", "property": "band gap under pressure", "method": {"name": "r²SCAN+rVV10, from cells of slightly less and more volume with the shape and atoms relaxed, at 0 K", "program": "dft", "known_error": "In our tests of r²SCAN on nine mostly stiff crystals without moments, the gap's dE/d ln V was on average 1.0 eV from the measured one and its dE/dP 7 meV per GPa, though a soft crystal's error per GPa can be many times that."}, "notes": ["Its molecules, chains or layers are only weakly bound to one another, so the modulus, and any slope per GPa, is rough.", "The slopes leave out spin–orbit coupling, which can change them."], "caution": "The crystal's structure or ground state is in some doubt; see the notes after the results.", "structure": {"cell": {"a": 3.568, "b": 14.445, "c": 10.061}, "sites": [["Hf", "4a", 0, 0.1504, 0], ["Ge", "4a", 0, 0.2812, 0.2068], ["S", "4a", 0, 0.1166, 0.7383], ["S", "4a", 0, 0.2305, 0.4258], ["S", "4a", 0, 0.4076, 0.668], ["S", "4a", 0, 0.4793, 0.4879]], "relaxed_in": "r²SCAN+rVV10", "starting_structure": "a calculated one from the Open Quantum Materials Database"}, "values": {"gap_slope_with_pressure_meV_per_GPa": -67.8, "gap_slope_with_log_volume_eV": 1.88, "least_direct_gap_slope_with_log_volume_eV": 2.3, "hydrostatic_bulk_modulus_GPa": 27.8}, "ground_state": {"method": "r²SCAN+rVV10", "program": "dft", "energy_above_hull_meV_per_atom": 84, "band_gap_eV": 1.05, "band_gap_with_spin_orbit_eV": 1.05, "magnetic_order": "none"}, "notes_on_the_results": {"notes": ["With 2% less and more volume (steps of 0.02 in ln V), and the shape and atoms relaxed, the pressure changes by +0.61 and −0.50 GPa, which is a bulk modulus of 27.8 GPa. Each 1% of volume changes a by 0.09%, b by 0.74% and c by 0.17%.", "The r²SCAN+rVV10 gap changes by −38 meV when squeezed and by +37 meV when stretched, so dE/d ln V is 1.88 eV and dE/dP is −67.8 meV per GPa.", "The least direct gap changes by −47 meV when squeezed and by +45 meV when stretched, so its dE/d ln V is 2.30 eV and its dE/dP is −82.8 meV per GPa.", "The remaining notes are on the crystal's structure and ground state.", "At its size, the gap in r²SCAN+rVV10 is typically 20 to 40% too narrow, by our tests, and can be under half the real one."]}, "run_times": {"this_property": ["r²SCAN+rVV10 relaxation in a fixed cell, 6 runs (12 atoms, 180 k-points): from 17 s (1 step) to 40 s (7 steps) on 16 vCPUs (AMD EPYC), summing to 2.5 min.", "r²SCAN+rVV10 single point with band energies, 3 runs (12 atoms, 40 k-points, bands at 27 k-points): 21 s each on 4 vCPUs (AMD EPYC), summing to 63 s.", "Together these used 44 vCPU-minutes."]}}